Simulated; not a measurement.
{"material": "amorphous SiO₂/largely crystalline HfO₂ with an oxide layer of Bi, at 10.9×10¹⁴ cations/cm²", "family": "thinner and thicker dipole layers between amorphous silica and largely crystalline hafnia", "design": {"dopant": "Bi", "codopant": null, "share": 50, "cations": 12}, "added_cations_1e14_per_cm2": {"Bi": 10.88}, "method": "Learned potentials made this structure. NEP89 quenched the two films, and PET-MAD relaxed them, and then, with every mass set to 25 u, melted the middle of the stack at 5000 K, held it at 3200 K for 4.5 ps, cooled it to 1400 K in 9 ps and then to 100 K, and relaxed it. r²SCAN at 500 eV (PAW, Γ point, dipole correction) then relaxed it for up to 12 steps, towards 0.12 eV/Å. Atoms tagged 0 stayed where the potentials put them, and those tagged 2 moved as one body. The undoped stacks' and crystalline oxides' values were calculated beforehand in the DFT code, with the same PAW files. A threshold shift is the vacuum step of a blank, which is the same stack with a layer of HfO₂, less this stack's. The blank's layer has as many cations as this one. What HSE06 adds to the blank is taken from a blank with eight. No cell was tested for whether bonds still join the silica to the hafnia.", "check_against_measurements": "At this dose the method failed its check. With La, Al and Y, mean shifts from the blank were 0.37 V off, where predicting no shift gives 0.29, though the three came out in the measured order. From the stack with no layer, which wasn't the check's zero, they were 0.20 V off. The measured values were interpolated or scaled from other doses, and the other elements and quantities are unchecked at this one. No measured shift was compared for Bi.", "limits": "There is no silicon channel, gate metal or fixed charge, and the layer was put at the interface by hand. The potentials have no explicit long-range electrostatics. PET-MAD's energies favour large dipoles more than r²SCAN's do, so it probably exaggerates differences between layers. The slab's free faces can set its gap. The melt's height is fixed by an assumed volume for each oxide, which the added thickness mostly repeats.", "note": "This is one small glass. Its step scatters from glass to glass by 0.6 to 1.2 V, depending on the layer, so only the mean of many is a prediction. A state's shares are as the DFT code divides it among the atoms, and another division would give other shares.", "zero_of_the_shifts": "The blank only adds HfO₂ to HfO₂, which should shift nothing, yet its vacuum step lies 0.41 ± 0.05 V from that of the stack with no layer, for an unknown cause. So the zero of these shifts is unsure by about that much, and those from the blank were mostly more negative than the measured ones.", "threshold_shift_of_all_cells_V": {"mean": -0.987, "standard_error": 0.062, "cells": 127, "mean_from_the_stack_with_no_layer": -0.577}, "r2SCAN": {"vacuum_step_hafnia_less_silica_eV": -0.57, "slab_gap_eV": 3.467, "highest_filled_state_shares": {"O": 0.81, "Si": 0.0, "Hf": 0.03, "Bi": 0.15}, "lowest_empty_state_shares": {"O": 0.44, "Si": 0.01, "Hf": 0.03, "Bi": 0.52}, "threshold_shift_V": -0.787, "largest_force_left_eV_per_angstrom": 0.103, "dopants": {"Bi": {"effective_coordination_number": 3.78, "oxygen_bond_angstrom": 2.2, "share_of_its_oxygens_on_Si": 0.14, "share_of_its_oxygens_on_Hf": 0.54}}, "Si_O_Si_bridges": 46, "oxygens_on_one_Si": 4, "O_O_bonds": 0}, "structure_from_the_learned_potentials": {"cell_angstrom": [10.5, 10.5, 31.0], "elements": "O Si O Si O O O Si Si Si Si O O O O O O O Si O O O O O O O O Si Si O O O Si Si Si Si O O O O O Si O Si Si O O Si O O O Si Si Si O O Si O O O O O O O O O O Si Si O O Si O O O O Hf O Hf O Hf O O O O O O O Hf O O O O Hf O Hf Hf Hf Hf Hf O O O O O O O O Hf Hf O O O O O O O O Hf Hf O O Hf O Hf O O Hf O Hf O Hf O O Hf O Hf O Hf Hf O Hf O O Bi O Bi O O O O Bi O O Bi O O Bi O O O Bi Bi Bi O Bi O O O Bi O O Bi Bi", "tags": "111000110111011110001100110111010010110011110001111000000001000001000001122112111111121221121221221122221211112111222112122222222112112122121122111111111111111111111111111111", "positions_angstrom": [[8.12, 5.247, 11.99], [2.647, 2.369, 13.654], [6.161, 2.609, 9.35], [8.991, 2.382, 6.323], [5.299, 9.043, 7.222], [9.316, 6.219, 5.237], [1.568, 6.421, 14.611], [7.658, 0.612, 11.575], [4.609, 7.704, 7.805], [1.348, 3.723, 11.291], [5.377, 2.344, 10.735], [1.972, 0.26, 10.473], [9.418, 9.768, 7.584], [8.119, 1.152, 13.019], [7.097, 5.238, 9.625], [3.182, 7.03, 11.699], [4.099, 5.311, 9.653], [3.86, 3.095, 8.11], [1.38, 1.75, 6.682], [6.755, 5.609, 5.229], [0.32, 4.868, 11.866], [4.603, 7.753, 9.432], [10.026, 8.776, 5.236], [5.055, 3.831, 5.97], [5.871, 3.692, 11.584], [8.292, 1.316, 10.22], [8.08, 2.36, 7.677], [4.286, 6.66, 10.631], [9.588, 5.817, 11.444], [9.689, 7.387, 11.966], [10.437, 7.407, 7.435], [6.04, 1.02, 11.473], [5.292, 5.45, 5.903], [2.692, 6.386, 6.254], [2.841, 1.109, 9.402], [8.342, 5.941, 8.863], [5.668, 6.304, 11.51], [9.628, 5.73, 9.819], [0.071, 2.704, 6.595], [8.96, 0.892, 5.618], [1.946, 4.036, 9.794], [1.076, 0.78, 11.708], [2.447, 3.545, 12.518], [9.621, 8.92, 11.353], [9.948, 10.167, 6.086], [8.339, 5.241, 7.422], [8.464, 3.611, 5.404], [7.377, 1.641, 8.906], [8.099, 9.522, 11.459], [0.057, 10.052, 12.076], [4.205, 2.045, 14.037], [4.161, 2.634, 6.588], [5.199, 0.071, 7.737], [8.218, 5.172, 5.803], [0.951, 0.298, 6.084], [2.693, 2.35, 5.916], [10.4, 7.28, 5.804], [2.547, 5.174, 7.347], [3.906, 0.121, 8.715], [10.219, 8.789, 9.854], [8.208, 7.57, 8.704], [5.4, 6.366, 7.27], [3.919, 6.022, 5.22], [6.625, 0.3, 8.445], [1.715, 1.569, 8.245], [3.797, 2.055, 10.453], [4.995, 1.237, 6.611], [9.597, 8.398, 8.434], [3.162, 4.442, 8.675], [3.12, 7.67, 7.148], [1.366, 6.71, 5.402], [6.676, 5.091, 11.176], [0.859, 6.428, 18.003], [1.825, 9.739, 25.776], [1.826, 6.241, 25.78], [10.448, 7.829, 20.13], [4.026, 4.514, 21.618], [1.823, 2.738, 25.776], [6.295, 9.796, 20.25], [0.178, 6.201, 22.084], [3.87, 0.984, 21.632], [2.836, 2.82, 21.539], [0.167, 2.76, 22.131], [8.191, 6.131, 21.838], [5.016, 3.414, 16.714], [4.23, 4.491, 23.767], [0.707, 9.506, 18.25], [9.48, 4.496, 23.765], [2.976, 7.99, 25.352], [5.361, 6.182, 22.011], [10.381, 9.766, 21.948], [9.483, 7.989, 23.767], [2.828, 4.886, 19.825], [2.972, 0.989, 25.349], [6.751, 0.992, 23.963], [1.37, 6.263, 20.345], [0.39, 9.739, 24.247], [5.641, 6.24, 24.251], [3.837, 8.032, 21.631], [9.279, 7.828, 21.717], [9.476, 0.995, 23.764], [1.505, 4.491, 23.962], [9.516, 9.743, 25.715], [9.514, 2.743, 25.716], [5.077, 8.137, 20.035], [9.518, 6.241, 25.722], [2.557, 0.807, 19.987], [6.172, 9.844, 18.218], [1.288, 9.746, 20.239], [9.322, 4.411, 21.567], [6.755, 4.492, 23.961], [7.041, 2.267, 18.365], [5.245, 4.141, 19.929], [2.435, 8.03, 20.077], [4.226, 0.99, 23.766], [7.077, 6.24, 25.779], [4.267, 9.742, 25.724], [5.367, 2.801, 22.134], [6.713, 2.612, 20.454], [8.222, 0.991, 25.348], [5.321, 9.757, 22.105], [4.267, 6.238, 25.72], [8.226, 7.99, 25.351], [1.51, 7.99, 23.96], [2.972, 4.488, 25.35], [7.074, 2.743, 25.778], [6.757, 7.989, 23.962], [5.637, 2.742, 24.25], [7.076, 9.739, 25.777], [9.433, 1.173, 21.646], [7.792, 0.698, 20.554], [5.638, 9.74, 24.251], [7.92, 4.303, 19.995], [7.754, 8.422, 20.601], [0.387, 2.741, 24.247], [0.288, 4.409, 20.102], [8.224, 4.491, 25.35], [1.501, 0.99, 23.96], [1.568, 2.704, 19.945], [0.389, 6.242, 24.251], [5.316, 6.084, 17.995], [3.998, 4.489, 18.211], [4.232, 7.996, 23.769], [4.264, 2.74, 25.719], [7.526, 0.608, 17.155], [3.146, 5.414, 16.595], [7.82, 6.948, 14.9], [6.418, 5.286, 15.162], [0.546, 2.275, 11.277], [2.456, 9.53, 15.616], [9.058, 5.968, 16.298], [3.84, 1.665, 16.262], [1.922, 1.01, 13.079], [6.055, 0.855, 15.645], [9.685, 7.736, 17.834], [9.988, 8.668, 15.907], [4.357, 7.42, 14.827], [2.537, 8.124, 13.858], [8.138, 2.758, 21.937], [5.232, 1.093, 20.191], [2.555, 2.935, 18.174], [7.271, 4.173, 17.126], [4.987, 8.049, 17.205], [0.973, 5.193, 16.212], [2.726, 9.744, 21.908], [6.734, 2.323, 14.173], [0.097, 1.228, 19.997], [2.114, 2.745, 15.147], [2.816, 6.233, 21.881], [6.652, 6.267, 20.258], [6.941, 8.014, 16.426], [8.078, 2.746, 15.796], [0.685, 10.331, 16.299], [4.263, 5.321, 14.732]]}, "structure_after_r2SCAN": {"cell_angstrom": [10.5, 10.5, 31.0], "elements": "O Si O Si O O O Si Si Si Si O O O O O O O Si O O O O O O O O Si Si O O O Si Si Si Si O O O O O Si O Si Si O O Si O O O Si Si Si O O Si O O O O O O O O O O Si Si O O Si O O O O Hf O Hf O Hf O O O O O O O Hf O O O O Hf O Hf Hf Hf Hf Hf O O O O O O O O Hf Hf O O O O O O O O Hf Hf O O Hf O Hf O O Hf O Hf O Hf O O Hf O Hf O Hf Hf O Hf O O Bi O Bi O O O O Bi O O Bi O O Bi O O O Bi Bi Bi O Bi O O O Bi O O Bi Bi", "tags": "111000110111011110001100110111010010110011110001111000000001000001000001122112111111121221121221221122221211112111222112122222222112112122121122111111111111111111111111111111", "positions_angstrom": [[8.12, 5.26, 11.952], [2.735, 2.433, 13.514], [6.156, 2.608, 9.322], [8.991, 2.382, 6.323], [5.299, 9.043, 7.222], [9.316, 6.219, 5.237], [1.501, 6.738, 14.221], [7.704, 0.658, 11.545], [4.609, 7.704, 7.805], [1.326, 3.749, 11.229], [5.378, 2.348, 10.712], [1.97, 0.253, 10.444], [9.418, 9.768, 7.584], [8.22, 1.277, 12.924], [7.086, 5.248, 9.598], [3.185, 6.992, 11.652], [4.121, 5.301, 9.629], [3.86, 3.095, 8.11], [1.38, 1.75, 6.682], [6.755, 5.609, 5.229], [0.301, 4.871, 11.843], [4.615, 7.758, 9.422], [10.026, 8.776, 5.236], [5.055, 3.831, 5.97], [5.849, 3.726, 11.517], [8.328, 1.326, 10.17], [8.08, 2.36, 7.677], [4.294, 6.65, 10.597], [9.59, 5.833, 11.419], [9.68, 7.404, 11.92], [10.437, 7.407, 7.435], [6.082, 1.043, 11.435], [5.292, 5.45, 5.903], [2.692, 6.386, 6.254], [2.844, 1.111, 9.394], [8.342, 5.941, 8.863], [5.679, 6.328, 11.481], [9.636, 5.728, 9.796], [0.071, 2.704, 6.595], [8.96, 0.892, 5.618], [1.917, 4.068, 9.737], [1.072, 0.818, 11.658], [2.466, 3.6, 12.39], [9.631, 8.948, 11.34], [9.948, 10.167, 6.086], [8.339, 5.241, 7.422], [8.464, 3.611, 5.404], [7.374, 1.641, 8.896], [8.116, 9.556, 11.451], [0.07, 10.083, 12.05], [4.298, 2.157, 13.809], [4.161, 2.634, 6.588], [5.199, 0.071, 7.737], [8.218, 5.172, 5.803], [0.951, 0.298, 6.084], [2.693, 2.35, 5.916], [10.4, 7.28, 5.804], [2.547, 5.174, 7.347], [3.906, 0.121, 8.715], [10.229, 8.801, 9.842], [8.208, 7.57, 8.704], [5.4, 6.366, 7.27], [3.919, 6.022, 5.22], [6.625, 0.3, 8.445], [1.715, 1.569, 8.245], [3.798, 2.057, 10.434], [4.995, 1.237, 6.611], [9.597, 8.398, 8.434], [3.162, 4.442, 8.675], [3.12, 7.67, 7.148], [1.366, 6.71, 5.402], [6.676, 5.108, 11.146], [0.819, 6.754, 17.54], [1.772, 10.093, 25.279], [1.773, 6.595, 25.283], [10.402, 8.169, 19.626], [3.985, 4.875, 21.132], [1.77, 3.092, 25.279], [6.265, 10.158, 19.802], [0.136, 6.547, 21.58], [3.818, 1.332, 21.148], [2.803, 3.176, 21.049], [0.14, 3.108, 21.623], [8.146, 6.485, 21.341], [5.066, 3.734, 16.319], [4.177, 4.845, 23.269], [0.63, 9.87, 17.78], [9.426, 4.851, 23.268], [2.923, 8.344, 24.854], [5.32, 6.547, 21.507], [10.342, 10.114, 21.458], [9.43, 8.343, 23.27], [2.799, 5.244, 19.334], [2.919, 1.343, 24.852], [6.698, 1.346, 23.466], [1.33, 6.608, 19.832], [0.337, 10.093, 23.75], [5.588, 6.595, 23.754], [3.794, 8.375, 21.132], [9.252, 8.175, 21.23], [9.423, 1.35, 23.267], [1.452, 4.845, 23.465], [9.463, 10.097, 25.218], [9.461, 3.097, 25.219], [5.043, 8.5, 19.532], [9.465, 6.595, 25.225], [2.508, 1.143, 19.513], [6.225, 10.207, 17.781], [1.248, 10.083, 19.767], [9.29, 4.767, 21.07], [6.702, 4.846, 23.463], [7.025, 2.618, 17.952], [5.235, 4.51, 19.467], [2.4, 8.378, 19.575], [4.173, 1.344, 23.269], [7.024, 6.594, 25.282], [4.214, 10.096, 25.227], [5.317, 3.152, 21.65], [6.675, 2.966, 20.008], [8.168, 1.345, 24.851], [5.262, 10.107, 21.619], [4.214, 6.592, 25.222], [8.173, 8.344, 24.853], [1.457, 8.344, 23.463], [2.919, 4.842, 24.853], [7.021, 3.097, 25.28], [6.704, 8.343, 23.465], [5.584, 3.096, 23.753], [7.023, 10.093, 25.28], [9.398, 1.524, 21.154], [7.757, 1.059, 20.074], [5.585, 10.094, 23.754], [7.896, 4.649, 19.511], [7.724, 8.815, 20.172], [0.334, 3.095, 23.75], [0.254, 4.749, 19.598], [8.171, 4.845, 24.853], [1.448, 1.344, 23.462], [1.529, 3.039, 19.481], [0.336, 6.596, 23.753], [5.267, 6.434, 17.504], [3.988, 4.839, 17.754], [4.179, 8.35, 23.272], [4.211, 3.094, 25.222], [7.683, 0.944, 16.869], [3.087, 5.654, 16.131], [7.768, 7.26, 14.476], [6.44, 5.556, 14.756], [0.537, 2.297, 11.196], [2.538, 9.738, 15.395], [9.066, 6.291, 15.824], [3.94, 1.903, 16.118], [1.953, 1.075, 12.991], [6.224, 1.128, 15.372], [9.659, 8.098, 17.339], [10.019, 8.99, 15.404], [4.39, 7.658, 14.488], [2.569, 8.402, 13.592], [8.109, 3.115, 21.468], [5.181, 1.446, 19.711], [2.638, 3.208, 17.766], [7.3, 4.527, 16.771], [4.995, 8.418, 16.771], [0.908, 5.502, 15.786], [2.672, 10.081, 21.424], [6.842, 2.577, 13.965], [0.049, 1.58, 19.501], [2.2, 2.804, 14.994], [2.767, 6.584, 21.388], [6.63, 6.64, 19.757], [6.959, 8.324, 16.032], [8.216, 3.084, 15.518], [0.725, 10.641, 15.815], [4.298, 5.564, 14.321]]}, "run_times": ["melt and quench of 2 cells with the learned potential PET-MAD, 64 runs (174 atoms): 2,103 to 5,799 s each on 4 vCPUs (AMD EPYC, Intel Xeon).", "r²SCAN relaxation, 127 runs (174 atoms): 125 to 728 s each on 16 vCPUs (AMD EPYC, Intel Xeon).", "HSE06 single point, 4 runs (174 atoms): 515 to 901 s each on 16 vCPUs (AMD EPYC)."]}